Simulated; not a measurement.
{"formula": "YAuGa", "space_group": "Pnma", "property": "Bader charges", "method": {"name": "r²SCAN, with Bader's analysis of the density", "program": "our DFT code", "known_error": "In our tests on over 100 crystals, our DFT code's and VASP's mean charges of an element differed by 0.01 e in the median, and by about 0.3 e at most, in perchlorates, where our DFT code's match a calculation with all the electrons."}, "notes": ["A Bader charge is not an oxidation state: in a salt it's usually smaller, and in an alloy it also counts how the atoms share the space.", "Our own script averages the atoms' charges, and gives any maximum of the density on a bond between two like atoms of a non-metal or metalloid to those atoms.", "Electrons between the atoms, as in an electride, count as an atom's unless the density has a maximum there.", "The values leave out spin–orbit coupling."], "caution": "The crystal's structure or ground state is in some doubt; see the notes after the results.", "structure": {"cell": {"a": 7.14, "b": 4.472, "c": 7.723}, "sites": [["Y", "4c", 0.002, 0.25, 0.2144], ["Au", "4c", 0.2873, 0.25, 0.9156], ["Ga", "4c", 0.1968, 0.25, 0.5854]], "relaxed_in": "r²SCAN", "starting_structure": "a calculated one from the Open Quantum Materials Database"}, "values": {"mean_charges_e": {"Y": 1.76, "Au": -1.62, "Ga": -0.14}, "mean_basin_volumes_Å3": {"Y": 15.6, "Au": 27.9, "Ga": 18.2}}, "ground_state": {"method": "r²SCAN", "program": "our DFT code", "energy_above_hull_meV_per_atom": 11, "magnetic_order": "none"}, "notes_on_the_results": {"notes": ["The remaining notes are on the crystal's structure and ground state.", "The crystal lies 11 meV per atom above another structure of this formula, one built by analogy with a form of CeAgGa, in space group Imm2."]}, "run_times": {"this_property": ["Our DFT code, r²SCAN single point with Bader charges (12 atoms, 360 k-points): 24 s on 16 vCPUs (Intel Xeon)."]}}